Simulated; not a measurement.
{"formula": "SrBi3", "space_group": "Immm", "property": "optical response and colour of a metal", "method": {"name": "r²SCAN+rVV10", "program": "dft", "known_error": "In our tests on 21 metals, its reflectance near 633 nm missed the measured one by 4 percentage points in the median, but by 19 to 28 in copper, TiN and AuAl₂, and in an earlier test by 38 in VN."}, "notes": ["The spectrum is that of independent particles, without local fields or spin–orbit coupling. The free electrons' damping isn't calculated, but taken as 0.1 eV. The transitions between bands are smeared by 0.1 eV, and their lifetimes, which would smooth peaks and dips, are left out.", "A reflectance is a flat surface's at normal incidence, and the colour is that of its mirror reflection in daylight. They and ε are means over polarisations. The film is free-standing and has that mean ε, and the sunlight is AM1.5G. The sphere is far smaller than the wavelength, and a value for a range is a mean over photon energy.", "The lowest plasmon is taken as the first energy at which ε₁ rises through zero with an ε₂ under 2, or under 5 if that zero is sharp. The strongest peak of energy loss can lie far higher. Over 8 eV ε₁ often grazes zero, so the plasmon can be many eV wide, and another zero could have counted. Its energy hasn't been tested against measurement."], "caution": "The crystal's structure or ground state is in some doubt; see the notes after the results.", "values": {"unscreened_plasma_energy_of_free_electrons_eV": 5.32, "least_unscreened_plasma_energy_over_polarisations_eV": 3.26, "polarisation_of_plasmon_and_onset": "along a", "lowest_plasmon_eV": 13.11, "interband_onset_eV": null, "reflectance_percent": {"450 nm": 61, "550 nm": 67, "633 nm": 67, "650 nm": 68}, "permittivity_at_633_nm": {"ε1": -11, "ε2": 25}, "interband_ε2": {"0.5 eV": 41, "0.75 eV": 40, "1 eV": 38, "1.25 eV": 36, "1.5 eV": 32, "2 eV": 23, "3 eV": 13, "5 eV": 5.4}, "plasmonic_quality_−ε1/ε2_at_633_nm": 0.44, "colour_CIELAB": {"L*": 85, "a*": 0, "b*": 5, "C*": 5}, "sunlight_absorbed_by_an_opaque_piece_percent": 33, "daylight_through_a_10_nm_film_percent": 21, "width_of_hyperbolic_range_eV": 0.0, "absorption_of_a_small_sphere_in_water_um2_per_um3": {"400 to 700 nm": 15, "700 to 1350 nm": 3.6}, "mean_interband_ε2_from_800_to_2500_nm": 38}, "structure": {"cell": {"a": 4.31, "b": 5.348, "c": 11.203}, "sites": [["Sr", "2a", 0, 0, 0], ["Bi", "2c", 0.5, 0.5, 0], ["Bi", "4j", 0.5, 0, 0.2727]], "relaxed_in": "r²SCAN+rVV10", "starting_structure": "a calculated one from the Alexandria database"}, "ground_state": {"method": "r²SCAN+rVV10", "program": "dft", "energy_above_hull_meV_per_atom": 76, "magnetic_order": "none"}, "notes_on_the_results": {"notes": ["The free electrons' plasma energy is 5.32 eV (6.7 along a, 5.4 along b and 3.3 along c). The plasmon is given for light polarised along a, where the crystal conducts best. With the transitions between bands, the lowest plasmon lies at 13.11 eV, where that polarisation's ε₁ rises through zero and ε₂, with the free electrons' part, is 0.56.", "Up to 8 eV, the mean ε₂ of the transitions between bands has a local peak of 44 at 0.6 eV. For light polarised along a, the ε₂ of the transitions between bands is already over 1 at 0.3 eV, the lowest energy that is looked at, so no onset is given. A clear window, in which it stays under 1 just above the plasmon, is looked for only where the plasmon lies under 5 eV.", "At 633 nm, depending on the polarisation, it reflects 71% along a, 63% along b and 68% along c, a contrast of 8 points.", "The absorption of a small sphere of it in water has no strong, clear peak between 0.5 and 5 eV, but rises to 110 μm² per μm³ by 5 eV. The sphere's plasmon needs ε₁ near −3.5 and a small ε₂.", "From 0.41 eV to 1.61 eV, ε₁ is negative for one polarisation and positive for another. But to count as hyperbolic it has to be larger in size than ε₂ in both, and no such range is 0.05 eV wide. Within that stretch it comes nearest at 0.72 eV, where ε is −72 + 65i along a, −33 + 41i along b and 31 + 38i along c.", "The remaining notes are on the crystal's structure and ground state.", "Another structure of this formula, one from the Materials Project in space group Pm-3m, lies 41 meV per atom below the crystal.", "Spin–orbit coupling takes the ground state's density of states at the Fermi level from 0.49 to 0.62 per eV per atom."]}, "run_times": {"this_property": ["r²SCAN+rVV10 single point with independent-particle optics (4 atoms, 480 k-points, 240-point k-mesh for the optics, 70 bands, k·p interpolation between the k-points): 37 s on 4 vCPUs (Intel Xeon)."]}}